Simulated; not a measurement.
{"formula": "TmSc2Cu", "space_group": "Pnma", "property": "electric field gradients and quadrupole couplings", "method": {"name": "r²SCAN", "program": "our DFT code", "known_error": "In our tests on 74 crystals, 83 quadrupole couplings of various elements lay typically 10% from the measured ones, and within 25% four times in five, though small ones can be far off."}, "notes": ["The gradients are for atoms at rest. Vzz is the tensor's principal value of largest size. A coupling is the size of eQVzz/h, for the isotope's tabulated quadrupole moment Q (Stone, IAEA, INDC(NDS)-0833, 2021).", "In our tests on five metals of lanthanides with 4f in the core, each relaxed in both codes, our DFT code's and VASP's gradients at atoms other than the lanthanide and Pt differed by up to a quarter, and small ones and their asymmetries by more.", "Any hyperfine field from the 4f moments of Tm is left out.", "The remaining notes are on the crystal's structure and ground state.", "Tm is calculated as trivalent, with its 4f electrons held in the core, so their moment and levels are left out. Its PAW file is pslibrary's, regenerated with an added f projector that was set by agreement with VASP."], "caution": "Some of these results are doubtful; see the notes after them.", "structure": {"cell": {"a": 6.404, "b": 9.226, "c": 6.071}, "sites": [["Tm", "4c", 0.01, 0.25, 0.1197], ["Sc", "8d", 0.19, 0.0567, 0.6965], ["Cu", "4c", 0.42, 0.25, 0.9458]], "relaxed_in": "r²SCAN", "starting_structure": "a calculated one from the Alexandria database"}, "values": {"sites": {"Tm": {"Vzz_1e21_V_per_m2": null}, "Sc": {"Vzz_1e21_V_per_m2": 1.95, "asymmetry": 0.68, "isotope": "45Sc", "quadrupole_coupling_size_MHz": 10.4, "highest_NQR_line_MHz": 2.11}, "Cu": {"Vzz_1e21_V_per_m2": 3.4, "asymmetry": 0.21, "Vzz_axis": "at 60° to its shortest bond (to Sc)", "isotope": "63Cu", "quadrupole_coupling_size_MHz": 18.1, "highest_NQR_line_MHz": 9.12}}}, "ground_state": {"method": "r²SCAN", "program": "our DFT code", "energy_above_hull_meV_per_atom": 36, "magnetic_order_without_4f_moments": "none"}, "notes_on_the_results": {"notes": ["In 10²¹ V/m², Vzz comes out as −7.08 (asymmetry 0.68) at Tm. That isn't given as a value, since the 4f electrons are frozen as a round shell, which leaves out their own gradient.", "By Löwdin's projections, Cu's d orbitals hold 9.64 electrons, and dxy + dx²−y² − (dxz + dyz)/2 − dz² is −0.01, with z along the axis of Vzz. These counts move charge from anions to cations, so they compare only between sites with like neighbours, and to about 0.03 electron. A positive imbalance makes Vzz more positive, but uneven p orbitals, which aren't counted, often outweigh it.", "At Sc, a coarser mesh of k-points may change the gradient by up to a quarter, or by 0.04 × 10²¹ V/m² where it is small."]}, "run_times": {"this_property": ["Our DFT code, r²SCAN single point with electric field gradients, 2 runs (16 atoms): 28 s (240 k-points) and 44 s (540 k-points) on 16 vCPUs (Intel Xeon).", "Our DFT code, r²SCAN single point (16 atoms, 240 k-points): 35 s on 16 vCPUs (Intel Xeon).", "Together these used 29 vCPU-minutes."]}}